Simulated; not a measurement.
{"formula": "Zr2IrGa8", "space_group": "P4/mmm", "property": "electric field gradients and quadrupole couplings", "method": {"name": "r²SCAN", "program": "dft", "known_error": "These runs use's own PAW data, which differ from the ground state's."}, "notes": ["The gradients are for atoms at rest. Vzz is the tensor's principal value of largest size. A coupling is the size of eQVzz/h, for the isotope's tabulated quadrupole moment Q (Stone, IAEA, INDC(NDS)-0833, 2021). A site's number counts its element's sites in the structure's order.", "Spin–orbit coupling is left out, which can move the gradients at and beside Ir. In our tests it moved some heavy elements' by next to nothing, and Bi's in Bi₂Se₃ by over half."], "caution": "Some of these results are doubtful; see the notes after them.", "structure": {"cell": {"a": 4.189, "c": 10.702}, "sites": [["Zr", "2g", 0, 0, 0.3139], ["Ir", "1a", 0, 0, 0], ["Ga", "2e", 0, 0.5, 0.5], ["Ga", "2h", 0.5, 0.5, 0.3113], ["Ga", "4i", 0, 0.5, 0.1286]], "relaxed_in": "r²SCAN", "starting_structure": "a calculated one, made by putting other elements into a structure from the Materials Project or the Crystallography Open Database and relaxing it with the learned potential PET-OMat"}, "values": {"sites": {"Zr": {"Vzz_1e21_V_per_m2": -1.98, "asymmetry": 0.0, "isotope": "91Zr", "quadrupole_coupling_size_MHz": 8.42, "highest_NQR_line_MHz": 2.53}, "Ir": {"Vzz_1e21_V_per_m2": 8.44, "asymmetry": 0.0, "Vzz_axis": "along c", "isotope": "191Ir", "quadrupole_coupling_size_MHz": 166, "highest_NQR_line_MHz": 83.2}, "Ga1": {"Vzz_1e21_V_per_m2": 8.8, "asymmetry": 0.1, "isotope": "69Ga", "quadrupole_coupling_size_MHz": 36.4, "highest_NQR_line_MHz": 18.2}, "Ga2": {"Vzz_1e21_V_per_m2": 5.32, "asymmetry": 0.0, "isotope": "69Ga", "quadrupole_coupling_size_MHz": 22.0, "highest_NQR_line_MHz": 11.0}, "Ga3": {"Vzz_1e21_V_per_m2": 13.4, "asymmetry": 0.53, "isotope": "69Ga", "quadrupole_coupling_size_MHz": 55.5, "highest_NQR_line_MHz": 29.0}}}, "ground_state": {"method": "r²SCAN", "program": "dft", "energy_above_hull_meV_per_atom": 17, "magnetic_order": "none"}, "notes_on_the_results": {"notes": ["By Löwdin's projections in the DFT code, Ir's d orbitals hold 8.15 electrons, and dxy + dx²−y² − (dxz + dyz)/2 − dz² is +0.03, with z along the axis of Vzz. These counts move charge from anions to cations, so they compare only between sites with like neighbours, and to about 0.03 electron. A positive imbalance makes Vzz more positive, but uneven p orbitals, which aren't counted, often outweigh it.", "The gradient at Ir is less sure than the known error says.", "At Zr, Ga1, Ga2 and Ga3, a coarser mesh of k-points may change the gradient by up to a quarter, or by 0.04 × 10²¹ V/m² where it is small."]}, "run_times": {"this_property": ["r²SCAN single point with electric field gradients (11 atoms, 968 k-points): 50 s on 4 vCPUs (Intel Xeon).", "r²SCAN single point with electric field gradients on a coarser k-mesh as a check (11 atoms, 486 k-points): 26 s on 4 vCPUs (Intel Xeon).", "r²SCAN single point (11 atoms, 486 k-points): 20 s on 4 vCPUs (AMD EPYC).", "Together these used 6.4 vCPU-minutes."]}}